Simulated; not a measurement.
{"formula": "BaSrPb", "space_group": "Pnma", "property": "electric field gradients and quadrupole couplings", "method": {"name": "r²SCAN", "program": "dft", "known_error": "In our tests on 74 crystals, 83 quadrupole couplings of various elements lay typically 10% from the measured ones, and within 25% four times in five, though small ones can be far off."}, "notes": ["The gradients are for atoms at rest. Vzz is the tensor's principal value of largest size. A coupling is the size of eQVzz/h, for the isotope's tabulated quadrupole moment Q (Stone, IAEA, INDC(NDS)-0833, 2021).", "Spin–orbit coupling is left out, which can move the gradients at and beside Pb. In our tests it moved some heavy elements' by next to nothing, and Bi's in Bi₂Se₃ by over half.", "We haven't compared a gradient at Pb with measurement, so the known error doesn't cover it.", "The remaining notes are on the crystal's structure and ground state.", "The ground state's two gaps alone don't show whether spin–orbit coupling has inverted the bands.", "Without spin–orbit coupling, the gap in r²SCAN of a compound of Pb, Bi or Po can be far wider than the real one, as it is in PbTe and Bi₂Te₃.", "With spin–orbit coupling a gap in r²SCAN is usually too narrow, unless the bands are inverted, so it needn't be nearer the real one than the gap without."], "caution": "Some of these results are doubtful; see the notes after them.", "structure": {"cell": {"a": 9.014, "b": 5.53, "c": 10.211}, "sites": [["Ba", "4c", 0.0224, 0.25, 0.1799], ["Sr", "4c", 0.1475, 0.25, 0.5756], ["Pb", "4c", 0.2637, 0.25, 0.8949]], "relaxed_in": "r²SCAN", "starting_structure": "a calculated one from the Open Quantum Materials Database"}, "values": {"sites": {"Ba": {"Vzz_1e21_V_per_m2": 5.16, "asymmetry": 0.44, "Vzz_axis": "at 18° to its shortest bond (to Pb)", "isotope": "137Ba", "quadrupole_coupling_size_MHz": 29.4, "highest_NQR_line_MHz": 15.2}, "Sr": {"Vzz_1e21_V_per_m2": 1.67, "asymmetry": 0.08, "isotope": "87Sr", "quadrupole_coupling_size_MHz": 12.3, "highest_NQR_line_MHz": 2.05}, "Pb": {"Vzz_1e21_V_per_m2": 3.74, "asymmetry": 0.99}}}, "ground_state": {"method": "r²SCAN", "program": "dft", "energy_above_hull_meV_per_atom": 0, "magnetic_order": "none"}, "notes_on_the_results": {"notes": ["Where the asymmetry is near 1, Vzz's sign and axis say little."]}, "run_times": {"this_property": ["r²SCAN single point with electric field gradients (12 atoms, 90 k-points): 37 s on 4 vCPUs (Intel Xeon)."]}}